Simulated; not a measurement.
{"formula": "Mn2PdPt", "space_group": "I4/mmm", "property": "plasma frequency and Fermi velocity", "method": {"name": "r²SCAN", "program": "The DFT code and BoltzTraP2 26.3.1", "known_error": "In our tests on 28 metals, its plasma frequencies missed the measured ones by 13% in the median and were mostly too high, most of all in the magnets Fe and FeSn, at 1.7 and 2.6 times the measured."}, "notes": ["BoltzTraP2 interpolated the bands from 175 irreducible k-points. The sums over the Fermi surface are at 300 K, without spin–orbit coupling. The plasma frequency is Drude's, unscreened. All electrons are taken to have one mean free path λ, which isn't calculated. Correlations that make electrons heavier are left out.", "These are the figures of the magnetic order that is given, and can change much with that order.", "The remaining notes are on the crystal's structure and ground state.", "r²SCAN can give a metal moments that are too large, or that the real one lacks, and can choose the wrong order.", "r²SCAN's large moments on Mn made several metals' volumes over 5% too large in our tests."], "caution": "The crystal's structure or ground state is in some doubt; see the notes after the results.", "values": {"plasma_frequency_eV": 2.69, "rms_fermi_velocity_1e5_m_per_s": 6.41, "resistivity_times_mean_free_path_1e-16_ohm_m2": 45.4, "lowest_plasma_frequency_eV": 2.55, "highest_plasma_frequency_eV": 2.76, "resistivity_times_mean_free_path_along_best_axis_1e-16_ohm_m2": 43.4, "resistivity_times_mean_free_path_along_worst_axis_1e-16_ohm_m2": 49.9}, "structure": {"cell": {"a": 4.026, "c": 7.25}, "sites": [["Mn", "4d", 0, 0.5, 0.25], ["Pd", "2a", 0, 0, 0], ["Pt", "2b", 0, 0, 0.5]], "relaxed_in": "r²SCAN", "starting_structure": "a calculated one from the Materials Project"}, "ground_state": {"method": "r²SCAN", "program": "dft", "energy_above_hull_meV_per_atom": 0, "magnetic_order": "antiferromagnetic"}, "notes_on_the_results": {"notes": ["The plasma frequency is 2.76 eV in the ab plane and 2.55 along c, with a root mean square of 2.69. On their own k-mesh, these sums have 0.099 states per eV and atom at the Fermi level.", "The resistivity times λ is 43.4 × 10⁻¹⁶ Ω m² in the ab plane and 49.9 along c, with a harmonic mean of 45.4.", "The remaining notes are on the crystal's structure and ground state.", "The crystal's relaxation began in space group Fm-3m with 4 atoms in the primitive cell, and didn't keep that symmetry.", "Against the structure on which the magnetic orders were first compared, the lowest one's relaxation strains the crystal by up to 15.3%."]}, "run_times": {"this_property": ["r²SCAN single point with band energies, 3 runs (8 atoms, 720 k-points, spin-polarised): from 15 s (bands at 75 k-points) to 22 s (bands at 320 k-points) on 16 vCPUs (AMD EPYC), summing to 53 s.", "BoltzTraP2, band interpolation and Boltzmann transport, 2 runs (8 atoms, 8 bands): 12 s (75 irreducible k-points) and 13 s (175 irreducible k-points) on 4 vCPUs (AMD EPYC).", "Together these used 16 vCPU-minutes."]}}